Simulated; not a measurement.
{"formula": "CsCrP2S7", "space_group": "C2", "property": "phonon spectrum", "method": {"name": "harmonic phonons by finite displacements in r²SCAN", "program": "The DFT code for the forces and phonopy 4.13 for the interpolation, with our own scripts for the force constants and sums", "known_error": "In our tests of r²SCAN on magnetic insulators, mostly with a U, the highest optical frequency at Γ, without any longitudinal shift, was typically 1% from the measured one and at worst 35% (17 crystals), and the entropy, which lacks the spins' part, up to 22% too low (4)."}, "notes": ["The force constants are from frozen waves at 6 distinct wavevectors, on a superlattice that is at least 12 Å across.", "The LO–TO splitting is from Born charges and ε∞ found by perturbation theory with PBEsol+U, on the crystal as relaxed in PBEsol+U, with a U of 2.8 eV on Cr, so the longitudinal modes and the highest frequency are less sure than the rest.", "The optical frequencies at Γ are without the shift of the longitudinal modes.", "The sums over the modes are given whether or not the crystal survives to each temperature, and leave out anharmonicity, thermal expansion and the spins' part.", "An instability between the calculated wavevectors could be missed, as could a weak one to a uniform strain.", "The Debye temperature is that of a Debye spectrum with the same mean frequency, and can lie far from the usual one, which rests on the sound waves.", "The dispersion's lines are in the reciprocal axes of the conventional cell, and run from Γ up to the wave that doubles the primitive cell. A point with * is interpolated, which is least sure for the lowest branches, and can make a real mode imaginary. At ζ = 0 the longitudinal modes have their shift for that direction.", "Wavevectors q are in the reciprocal axes of the conventional cell.", "The remaining notes are on the crystal's structure and ground state.", "r²SCAN can choose the wrong magnetic order, or give one to a crystal that really has none."], "caution": "Some of these results are doubtful; see the notes after them.", "structure": {"cell": {"a": 8.635, "b": 9.656, "c": 6.95, "beta": 96.97}, "sites": [["Cs", "2a", 0, 0, 0], ["Cr", "2b", 0, 0.589, 0.5], ["P", "4c", 0.2007, 0.2411, 0.5715], ["S", "2b", 0, 0.1116, 0.5], ["S", "4c", 0.1419, 0.4149, 0.706], ["S", "4c", 0.1621, 0.618, 0.2425], ["S", "4c", 0.1805, 0.7591, 0.6606]], "relaxed_in": "r²SCAN", "starting_structure": "a measured one from the Crystallography Open Database"}, "values": {"has_imaginary_modes": null, "highest_frequency_cm-1": 626, "optical_frequencies_at_gamma_cm-1": [29, 29, 61, 98, 104, 107, 122, 152, 157, 158, 187, 205, 207, 212, 235, 248, 262, 268, 289, 306, 309, 331, 391, 397, 458, 527, 578, 579, 590, 596], "highest_longitudinal_frequency_at_gamma_cm-1": 615, "frequencies_at_zone_boundary_cm-1": {"q = (0, 0, 1/2)": [16, 17, 29, 38, 50, 68, 85, 105, 106, 122, 152, 156, 158, 187, 205, 207, 212, 234, 248, 262, 268, 289, 307, 309, 332, 391, 397, 458, 526, 579, 580, 590, 604], "q = (1, 0, 1/2)": [18, 46, 50, 55, 76, 79, 95, 98, 124, 137, 138, 148, 164, 179, 190, 199, 238, 238, 245, 269, 271, 302, 306, 311, 316, 391, 397, 456, 526, 582, 586, 592, 620], "q = (1/2, 1/2, 1/2)": [23, 40, 47, 51, 61, 80, 94, 111, 116, 123, 141, 147, 154, 186, 202, 205, 212, 227, 248, 268, 284, 291, 304, 315, 330, 395, 398, 461, 527, 574, 589, 596, 611], "q = (1/2, 1/2, 0)": [26, 40, 45, 49, 55, 80, 96, 111, 118, 123, 140, 148, 154, 186, 202, 205, 212, 227, 248, 268, 284, 291, 305, 316, 331, 398, 398, 463, 528, 575, 586, 593, 614], "q = (1, 0, 0)": [30, 40, 49, 51, 71, 81, 95, 100, 124, 138, 138, 148, 164, 179, 190, 199, 238, 238, 245, 269, 271, 304, 305, 312, 318, 392, 397, 456, 528, 576, 588, 589, 626]}, "dispersion_cm-1": {"(ζ, 0, 0)": {"ζ = 0": [0, 0, 0, 29, 30, 63, 98, 104, 107, 122, 152, 157, 158, 187, 205, 208, 212, 235, 249, 262, 268, 306, 308, 309, 333, 397, 403, 469, 527, 578, 584, 590, 608], "ζ = 1/2*": [23, 39, 43, 53, 65, 84, 100, 114, 117, 120, 130, 143, 158, 185, 197, 205, 217, 228, 252, 262, 286, 293, 308, 312, 330, 395, 402, 466, 529, 574, 586, 593, 614], "ζ = 1": [30, 40, 49, 51, 71, 81, 95, 100, 124, 138, 138, 148, 164, 179, 190, 199, 238, 238, 245, 269, 271, 304, 305, 312, 318, 392, 397, 456, 528, 576, 588, 589, 626]}, "(0, ζ, 0)": {"ζ = 0": [0, 0, 0, 29, 35, 61, 97, 104, 107, 123, 152, 157, 158, 188, 205, 207, 211, 235, 248, 262, 276, 289, 309, 312, 331, 391, 398, 458, 528, 579, 579, 596, 615], "ζ = 1/2*": [18, 29, 33, 43, 69, 71, 94, 107, 117, 131, 133, 153, 156, 185, 197, 201, 233, 236, 247, 262, 273, 298, 307, 315, 323, 392, 399, 457, 528, 577, 583, 593, 620], "ζ = 1": [30, 40, 49, 51, 71, 81, 95, 100, 124, 138, 138, 148, 164, 179, 190, 199, 238, 238, 245, 269, 271, 304, 305, 312, 318, 392, 397, 456, 528, 576, 588, 589, 626]}, "(0, 0, ζ)": {"ζ = 0": [0, 0, 0, 29, 37, 61, 101, 104, 108, 122, 152, 157, 158, 187, 205, 207, 212, 235, 248, 262, 268, 289, 306, 309, 332, 391, 397, 458, 527, 578, 579, 590, 603], "ζ = 1/4*": [9, 16, 23, 31, 48, 58, 96, 105, 107, 122, 152, 157, 158, 187, 205, 207, 212, 234, 248, 262, 268, 289, 307, 309, 332, 391, 397, 458, 526, 578, 580, 590, 603], "ζ = 1/2": [16, 17, 29, 38, 50, 68, 85, 105, 106, 122, 152, 156, 158, 187, 205, 207, 212, 234, 248, 262, 268, 289, 307, 309, 332, 391, 397, 458, 526, 579, 580, 590, 604]}}, "density_of_states": {"bin_width_cm-1": 40, "percent_of_modes": [6, 11, 10, 11, 7, 10, 8, 11, 3, 6, 0, 3, 0, 3, 9, 3]}, "mean_frequency_cm-1": 254, "mean_frequency_by_element_cm-1": {"Cs": 45, "Cr": 226, "P": 402, "S": 246}, "debye_temperature_of_the_mean_frequency_K": 488, "widest_gap_cm-1": 57, "branch_groups": [{"branches": 18, "range_cm-1": [0, 239], "kinetic_energy_percent": {"S": 65, "Cs": 17, "P": 10}}, {"branches": 7, "range_cm-1": [245, 334], "kinetic_energy_percent": {"S": 70, "Cr": 22}}, {"branches": 2, "range_cm-1": [391, 404], "kinetic_energy_percent": {"S": 84, "P": 15}}, {"branches": 1, "range_cm-1": [456, 469], "kinetic_energy_percent": {"S": 70, "P": 30}}, {"branches": 1, "range_cm-1": [526, 529], "kinetic_energy_percent": {"P": 55, "S": 45}}, {"branches": 4, "range_cm-1": [573, 626], "kinetic_energy_percent": {"P": 61, "S": 38}}], "zero_point_energy_meV_per_atom": 47.3, "vibrational_free_energy_meV_per_atom": {"50 K": 46, "100 K": 42, "200 K": 25, "298 K": -1, "600 K": -121, "1000 K": -337}, "vibrational_entropy_J_per_K_mol_atoms": {"50 K": 4.7, "100 K": 10.9, "200 K": 21.5, "298 K": 29.5, "600 K": 45.4, "1000 K": 57.8}, "isochoric_heat_capacity_J_per_K_mol_atoms": {"50 K": 6.3, "100 K": 12.0, "200 K": 18.5, "298 K": 21.3, "600 K": 23.9, "1000 K": 24.5}, "isochoric_specific_heat_at_298_K_J_per_g_K": 0.497, "mean_on_site_force_constant_N_per_m": {"Cs": 20, "Cr": 186, "P": 369, "S": 157}, "rms_displacement_along_one_axis_at_298_K_Å": null, "rms_displacement_along_one_axis_at_0_K_Å": null, "rms_displacement_by_axis_at_298_K_Å": null}, "ground_state": {"method": "r²SCAN", "program": "dft", "energy_above_hull_meV_per_atom": 0, "magnetic_order": "antiferromagnetic"}, "notes_on_the_results": {"notes": ["The zone's boundary is listed only where a wave doubles the cell. The softest mode there has 64% of its kinetic energy on S, 18% on P and 15% on Cr, and moves the atoms mostly along b.", "A mode at Γ or on the zone's boundary is too soft, beside the calculation's noise, to be sure of its frequency or that it's real, so the displacements are unsettled and may be far off, and the sums at 50 to 200 K are less sure than the rest.", "The forces are those of its calculated antiferromagnetic order at 0 K.", "The remaining notes are on the crystal's structure and ground state.", "Without a U, the gap in r²SCAN of a compound with moments on an open d shell can be several times too narrow."]}, "run_times": {"this_property": ["r²SCAN single point, 155 runs (spin-polarised): from 15 s (22 atoms, 48 k-points) to 45 s (44 atoms, 24 k-points) on 16 vCPUs (AMD EPYC), summing to 79 min.", "PBEsol+U single point (22 atoms, 20 k-points, spin-polarised): 22 s on 4 vCPUs (AMD EPYC).", "PBEsol+U single point (22 atoms, 72 k-points, spin-polarised): 20 s on 16 vCPUs (AMD EPYC).", "PBEsol+U relaxation (22 atoms, 20 k-points, spin-polarised, 7 steps): 19 s on 16 vCPUs (AMD EPYC).", "PBEsol+U single point with band energies, 2 runs (22 atoms, 72 k-points, spin-polarised): 38 s (bands at 39 k-points) and 51 s (bands at 69 k-points) on 16 vCPUs (AMD EPYC).", "PBEsol+U DFPT permittivity and Born charges with their ground state (22 atoms, 36 k-points, further k-points of its own for the field's response, spin-polarised): 80 s on 16 vCPUs (AMD EPYC).", "phonopy, phonon spectrum and thermal properties from given force constants (11 atoms): 3 s on 4 vCPUs (AMD EPYC).", "phonopy, phonon density of states from given force constants (11 atoms): 2 s on 4 vCPUs (AMD EPYC).", "phonopy, phonon dispersion from given force constants (11 atoms): 2 s on 4 vCPUs (AMD EPYC).", "Together these used 22 vCPU-hours."]}}